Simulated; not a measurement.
{"formula": "YCoNi", "space_group": "P-6m2", "property": "plasma frequency and Fermi velocity", "method": {"name": "r²SCAN", "program": "The DFT code and BoltzTraP2 26.3.1", "known_error": "In our tests on 28 metals, its plasma frequencies missed the measured ones by 13% in the median and were mostly too high, most of all in the magnets Fe and FeSn, at 1.7 and 2.6 times the measured."}, "notes": ["BoltzTraP2 interpolated the bands from 336 irreducible k-points. The sums over the Fermi surface are at 300 K, without spin–orbit coupling. The plasma frequency is Drude's, unscreened. All electrons are taken to have one mean free path λ, which isn't calculated. Correlations that make electrons heavier are left out.", "These are the figures of the magnetic order that is given, and can change much with that order.", "The remaining notes are on the crystal's structure and ground state.", "r²SCAN puts the magnetic metals Cr, Fe and Co too low in energy beside many of their compounds, so one that has been made can seem unstable, most of all where that element is among its competing phases.", "A non-collinear magnetic order, of which none was calculated, may be lower.", "r²SCAN can give a metal moments that are too large, or that the real one lacks, and can choose the wrong order."], "caution": "The crystal's structure or ground state is in some doubt; see the notes after the results.", "structure": {"cell": {"a": 3.95, "c": 3.814}, "sites": [["Y", "1a", 0, 0, 0], ["Co", "1d", "1/3", "2/3", 0.5], ["Ni", "1f", "2/3", "1/3", 0.5]], "relaxed_in": "r²SCAN", "starting_structure": "a calculated one from the Alexandria database"}, "values": {"plasma_frequency_eV": 1.82, "rms_fermi_velocity_1e5_m_per_s": 3.05, "resistivity_times_mean_free_path_1e-16_ohm_m2": 47.6, "lowest_plasma_frequency_eV": 1.6, "highest_plasma_frequency_eV": 1.92, "resistivity_times_mean_free_path_along_best_axis_1e-16_ohm_m2": 45.8, "resistivity_times_mean_free_path_along_worst_axis_1e-16_ohm_m2": 51.4}, "ground_state": {"method": "r²SCAN", "program": "dft", "energy_above_hull_meV_per_atom": 121, "magnetic_order": "antiferromagnetic"}, "notes_on_the_results": {"notes": ["The plasma frequency is 1.92 eV in the ab plane and 1.60 along c, with a root mean square of 1.82. On their own k-mesh, these sums have 0.23 states per eV and atom at the Fermi level.", "The resistivity times λ is 45.8 × 10⁻¹⁶ Ω m² in the ab plane and 51.4 along c, with a harmonic mean of 47.6.", "The remaining notes are on the crystal's structure and ground state.", "Another structure of this formula, one from the Materials Project in space group Imma, lies 61 meV per atom below the crystal.", "In its magnetic order, a distortion strains the crystal by up to 0.4% and shifts atoms by up to 0.01 Å, which is averaged out in the structure that is given."]}, "run_times": {"this_property": ["r²SCAN single point with band energies, 3 runs (6 atoms, 810 k-points, spin-polarised): from 18 s (bands at 135 k-points) to 41 s (bands at 320 k-points) on 16 vCPUs (Intel Xeon), summing to 77 s.", "BoltzTraP2, band interpolation and Boltzmann transport, 2 runs (6 atoms): 3 s (12 bands, 135 irreducible k-points) and 4 s (14 bands, 336 irreducible k-points) on 4 vCPUs (AMD EPYC).", "Together these used 21 vCPU-minutes."]}}